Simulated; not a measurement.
{"formula": "Sr2BeHfS5", "space_group": "Cmc2_1", "property": "effective masses", "method": {"name": "r²SCAN without spin–orbit coupling or phonons, as the bare bands' conductivity masses, averaged over each edge's carriers at 300 K", "program": "The DFT code and BoltzTraP2 26.3.1", "known_error": "In our tests against HSE06 with spin–orbit coupling, r²SCAN's mean masses were 8% off for the electrons of 12 semiconductors and 13% off for the holes of nine, which were mostly too light."}, "notes": ["A carrier's mass is the harmonic mean over directions.", "The distance to the next band is the least at one k-point, among the states within 0.1 eV of the edge.", "Coordinates of k are in the reciprocal axes of the conventional cell.", "The remaining notes are on the crystal's structure and ground state.", "The gap in r²SCAN is typically 20 to 30% too narrow, by our tests."], "values": {"electron_mass_mₑ": 0.52, "electron_masses_by_direction_mₑ": {"along a": 0.23, "along c": 0.91, "along b": 2.8}, "electron_density_of_states_mass_mₑ": 0.77, "effective_density_of_conduction_states_at_300_K_per_cm3": 1.7e+19, "conduction_bottom_at": "zone-boundary point k = (0, 1, 0)", "distance_to_the_next_conduction_band_eV": 0.26, "hole_mass_mₑ": 1.5, "hole_masses_by_direction_mₑ": {"along c": 1.2, "along a": 1.5, "along b": 2.0}, "hole_density_of_states_mass_mₑ": 1.9, "effective_density_of_valence_states_at_300_K_per_cm3": 6.5e+19, "valence_top_at": "Γ", "distance_to_the_next_valence_band_eV": 0.0}, "structure": {"cell": {"a": 3.817, "b": 16.973, "c": 12.264}, "sites": [["Sr", "4a", 0, 0.1124, 0], ["Sr", "4a", 0, 0.1207, 0.3564], ["Be", "4a", 0, 0.4372, 0.2579], ["Hf", "4a", 0, 0.1996, 0.6609], ["S", "4a", 0, 0.0499, 0.666], ["S", "4a", 0, 0.2961, 0.0211], ["S", "4a", 0, 0.3104, 0.3045], ["S", "4a", 0, 0.3458, 0.6758], ["S", "4a", 0, 0.4965, 0.4022]], "relaxed_in": "r²SCAN", "starting_structure": "a calculated one from the Alexandria database"}, "ground_state": {"method": "r²SCAN", "program": "dft", "energy_above_hull_meV_per_atom": 41, "magnetic_order": "none"}, "run_times": {"this_property": ["r²SCAN single point with band energies, 6 runs (18 atoms, 24 k-points): from 13 s (bands at 34 k-points) to 48 s (bands at 117 k-points) on 16 vCPUs, summing to 2.8 min.", "r²SCAN single point with band energies (18 atoms, 24 k-points, bands at 1 k-point): 22 s on 4 vCPUs (Intel Xeon).", "BoltzTraP2, band interpolation and Boltzmann transport (18 atoms, 7 bands, 489 irreducible k-points): 10 s on 4 vCPUs (AMD EPYC).", "Together these used 47 vCPU-minutes."]}}